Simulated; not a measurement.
{"formula": "Ba3Cu3Sc3InO12", "space_group": "I222", "property": "refractive index and optical absorption", "method": {"name": "r²SCAN by independent particles, moved to HSE06's gap, without excitons, local fields, phonons or spin–orbit coupling", "program": "dft", "known_error": "We have no test on magnets, and in our tests on 54 other crystals with direct gaps over 1.2 eV, it missed the refractive index measured below the gap by 3% on average."}, "notes": ["In a magnet one shift for all transitions is crude, and those within an ion's own shell, which colour many such crystals, are missing.", "Spin–orbit coupling, which is left out, may change the gap and this spectrum.", "The onsets share the error of HSE06's gap. In our tests on nine magnetic oxides of copper, HSE06's gap was always wider than the measured one, by 1.4 eV on average.", "The remaining notes are on the crystal's structure and ground state.", "r²SCAN can choose the wrong magnetic order, or give one to a crystal that really has none."], "caution": "The crystal's structure or ground state is in some doubt; see the notes after the results.", "values": {"refractive_index_at_long_wavelengths": 2.02, "electronic_permittivity": 4.1, "refractive_index_at_589_nm": 2.08, "birefringence_at_long_wavelengths": 0.007, "birefringence_at_589_nm": 0.004, "abbe_number": 25, "onset_of_direct_absorption_at_1_per_μm_eV": 3.88, "onset_above_band_gap_eV": 0.85, "onset_of_direct_absorption_at_10_per_μm_eV": 3.96, "direct_absorption_at_589_nm_per_μm": 0, "efficiency_of_an_ideal_solar_cell_0.5_μm_thick_by_direct_absorption_percent": 0.1}, "structure": {"cell": {"a": 8.416, "b": 11.935, "c": 12.008}, "sites": [["Ba", "4e", 0.2515, 0, 0], ["Ba", "8k", 0.2493, 0.2232, 0.2783], ["Cu", "2c", 0, 0, 0.5], ["Cu", "2d", 0, 0.5, 0], ["Cu", "8k", 0.248, 0.1056, 0.6029], ["Sc", "4g", 0, 0.2404, 0], ["Sc", "4h", 0.5, 0.2433, 0], ["Sc", "4i", 0, 0, 0.2416], ["In", "4j", 0, 0.5, 0.2578], ["O", "8k", 0.0009, 0.1274, 0.1276], ["O", "8k", 0.0018, 0.3685, 0.3745], ["O", "8k", 0.0187, 0.1151, 0.6149], ["O", "8k", 0.0221, 0.3844, 0.1136], ["O", "8k", 0.2461, 0.0032, 0.7334], ["O", "8k", 0.2493, 0.2641, 0.0008]], "relaxed_in": "r²SCAN", "starting_structure": "a calculated one from the Materials Project"}, "ground_state": {"method": "r²SCAN", "program": "dft", "energy_above_hull_meV_per_atom": 0, "magnetic_order": "ferromagnetic", "kind_of_order_is_decided_in_this_method": false}, "notes_on_the_results": {"notes": ["Every transition is moved up by 1.65 eV, which makes the least direct gap 3.78 eV, as in HSE06. The band gap in HSE06 is 3.03 eV, and without a phonon or the flip of a spin nothing is absorbed between the two.", "The transition across r²SCAN's least direct gap, at Γ, is forbidden or nearly so: its Kane energy 2|p|²/m is under 0.01 eV. The first transition at that point whose mean Kane energy is 1 eV or more lies 2.03 eV higher.", "The polarisations' onsets lie close together: their spread, from where one reaches 1 per μm to where all do, is 0.06 eV.", "Up to 11 eV, the mean ε₂, smoothed by 0.1 eV, has peaks of 2.1 at 4.5 eV, 5.5 at 8.0 eV and 5.1 at 9.7 eV.", "Sunlight (AM1.5G) offers 1.7 mA/cm² above the band gap of 3.03 eV, of which a film 500 nm thick on a mirror, with no reflection at its front, absorbs 0.0 by direct transitions. With only the radiative loss of a perfect absorber with that gap, a film's efficiency would be 0.1%.", "The remaining notes are on the crystal's structure and ground state.", "The magnetic order is undecided, since the lowest states are too close to rank with confidence.", "The gap depends on the order: in r²SCAN and on the same k-points, another state, with opposed spins and no net moment, has a gap that is 0.15 eV wider.", "Without a U, the gap in r²SCAN of a compound with moments on an open d shell can be several times too narrow."]}, "run_times": {"this_property": ["HSE06 single point with band energies (44 atoms, 16 k-points, bands at 3 k-points, spin-polarised): 2.2 min on 32 vCPUs (AMD EPYC).", "r²SCAN single point with independent-particle optics (44 atoms, 96 k-points, 48-point k-mesh for the optics, 398 bands, k·p interpolation between the k-points, spin-polarised): 4.4 min on 16 vCPUs (AMD EPYC).", "r²SCAN single point with independent-particle optics (44 atoms, 96 k-points, 1 k-point for the optics, 122 empty bands, spin-polarised): 4.4 min on 16 vCPUs (AMD EPYC).", "Together these used 3.5 vCPU-hours."]}}